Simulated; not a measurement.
{"film": "Ir", "face": "Ir(211)", "precursor": "Ir(hfac)(CO)2", "co_reactants": ["H2"], "abbreviations": {"Hhfac": "hexafluoroacetylacetone (enol), C5H2O2F6", "hfac": "hexafluoroacetylacetonate, C5HO2F6"}, "about": "A calculated cycle of thermal atomic layer deposition (ALD), in growth on one face of the film itself, so it says nothing of nucleation on another material. Its values are calculated, and use a measurement only where they say so. The precursor and the process may never have been tried, and volatility wasn't calculated. * marks an adsorbed species, (g) a gas and (s) a solid. Formulas show which atoms are joined, and no multiple bonds.", "caveat": "In rev-vdW-DF2's tests of this slab with Cl, CO and an adatom, a finer k-mesh than the energies' moved an energy of adsorption by up to 0.008 eV (0.4%), a wider cell (where the site was the same) by 0.009 eV (0.5%), and more held layers by 0.02 eV (1.2%), where the percentages are of those energies' mean size.", "series": ["Thermal ALD on Ir(211) with H2, in which the metal's precursor changes", "Thermal ALD on Ir(211) from Ir(hfac)(CO)2, in which the co-reactant changes", "Thermal ALD from Ir(hfac)(CO)2 and H2, in which the film or its face changes"], "conditions": "Ir(hfac)(CO)2 at 10 Pa for 2 s, then H2 at 100 Pa for 10 s, each followed by 5 s in vacuum.", "method": {"slab": "The slab was cut from the crystal at rev-vdW-DF2's lattice (a = 3.859 Å), and is 8.5 Å thick, with its lowest 50% of atoms held. It has (111) terraces three atoms wide, between (100) steps.", "dft": "Plane-wave PAW DFT in our DFT code. Each adsorbed fragment and each step was calculated alone on a slab about 11 to 14 Å wide. Learned potentials proposed poses and paths, and rev-vdW-DF2 gave the structures and the adsorbates' harmonic vibrations. r²SCAN+rVV10, optB88-vdW and RPBE are single points on those. optB88-vdW is close kin to rev-vdW-DF2, so their agreement shows little. RPBE has no dispersion, and can leave a molecule unbound on those structures, which acts as a false barrier to its landing, so its kinetics means little for bulky precursors.", "network": "The steps were listed by rule: the loss of each ligand, the scissions of small fragments, chosen transfers of H and of ligands, and the ways to volatile products. A step outside that list may be faster. A metal complex or silane that any of our cycles doses is taken only in the pose in which it lands, even where a step makes it on the face. Some have a form that is lower by 0.2 to about 2 eV, so such a step can be far too slow. A larger ligand breaks down only by the one or two routes that a rough search with the learned potential PET-MAD found easiest, and takes H in one order. That choice matters: for one Ru precursor, adding other cycles' carbon fragments cut the growth 7 to 600 times, and the precursor's own deposition thousands of times.", "rates": "Harmonic transition-state theory, on the adsorbates' own modes less a saddle's lowest, with those under 50 cm⁻¹ raised to that, and ideal gases with their full entropy. There's no tunnelling, and equivalent paths count once. Diffusion and a molecule's landing in its adsorbed state are assumed to have no barrier. An atom joins or leaves a solid, with no barrier, as a bare adatom. On a flat face a lone one usually lies well above the solid, so the last ligand may leave more easily at a real step or island. A metal atom can also do so with one of the face's O, as at a kink, and in a further run with one halogen. Either can give etching, which may or may not be real. Where DFT's layers of a compound film's own elements, or of Al or Zn, gather into islands, atoms also pass straight between those and the solids, which can speed etching as well as growth, though a step's values are a lone adatom's. Other atoms first have to leave theirs.", "simulation": "Our own mean-field rate equations, with 15 sites a nm² and nothing fitted to measurements, ran from the clean face for up to 100 cycles. Residues can go on building up for thousands, so even a growth that isn't marked as still changing may later fall, or stop. By-products never return, one with a metal, Si or B but no C or H leaves no faster than its vapour pressure in that functional allows (where it isn't also a reactant, and the calculated solids and 100 Pa of O2 can make it up; RPBE's is often many powers of ten above the others', and can give false etching), and the face keeps its structure. In a cycle, residues stay on top and block the face, and a solid that their chemical potentials favour is only noted. The precursor was also run by itself, on the steps that all its cycles on this face share, and once more with its metal's carbides, nitrides, oxides and phosphides free to grow and one atomic layer of the film within reach. Any carbon of its own can also become graphite, with no barrier, in a third such run, and in no other. In those three its own O, and its N except on a nitride, are crowded as its other fragments are. No other solid has a surface of its own, so the model can miss the growth of an oxide that ends a real window. The cycles ended sooner only where they repeated exactly, or were very slow to integrate. Any others are marked as still changing if their deposit varied by over 5% plus 0.005 atoms a nm² in the last 30, unless they swing. A swing's mean can depend on the time steps. Bare foreign adatoms that are under 1e-20 a site name no solid, unless the face also holds islands of them, or bare carbon chains.", "crowding": "A fragment's binding weakens as in DFT's layers of it, or of one with the same two or more atoms other than H, and steeply beyond the densest, which a small cell can make too sharp for a large ligand. Any other, and NH3, is raised by the layer's spreading pressure times its van der Waals footprint, and if it's volatile by at most its binding. Any attraction in DFT's layers is left out, unless single atoms gather into islands. A gas with a calculated vapour pressure counts as volatile above 1e-4 Pa, a sharp switch that can itself start or stop the growth. Only this cycle's own layers lend their curves, so another cycle on this face may crowd the same fragment differently. A molecule that may lie on top of the layer takes almost no room, so one that evaporates slowly can pile up past a layer. A metal complex's saddle is raised as its reactants are, and any other by the mean of its two sides. There are no hydrogen bonds between unlike species, so NH3 and H2O are hindered too much. In 5678 of our rev-vdW-DF2 calculations of a fragment or a saddle in a layer of another, made after this rule was chosen, the mean rise was 0.52 eV, and 0.80 eV by this rule, whose mean error was 0.50 eV (77% of the rises' mean size). 40% of those layers were of O, CO, Cl or F, and 75% on pure metals. A full layer can jam, since a step's products need their whole size in it, which can give a false lack of growth. Growth can be very sensitive to those sizes: making one residue 7% smaller cut one cycle's a hundredfold, and giving fragments that differ only in H their own sizes, in place of one, moved some onsets by over 200 K, in several functionals alike. The model also assumes that H crowds only H, that bare metal atoms crowd only each other, that a co-reactant's own O, N, halogen, Si, B, Al or Zn species crowd only each other (but for O beside a halide or oxide precursor), and that all the rest crowd each other. In DFT's layers those groups do crowd each other. The assumption stands in for a real layer's defects and for reactions on top of it, so the groups' amounts can add up to more than a real face holds. One further run has a single group. Where a layer was calculated in two cells, and its lone fragment binds more strongly in the wider one than in the narrower, that gain is left out, as is any smaller repulsion."}, "checks_against_measurements": ["This model missed our pass mark against published processes (70% of each outcome right, and temperatures within 50 K, better than guessing their median and 75% in order). So did an earlier version, whose cases guided its changes. It ran at its own doses, on flat faces, and is fitted to no case, but wasn't built blind to any. Growth counted, self-limited or not, at any temperature that the paper tried, unless one foreign solid stayed favoured. The figures are rev-vdW-DF2's. Its new cases are too few for a pass. Of 6 processes that grew the metal, it grew it in 3, but all of those are just old cases with one more dose. In 6 that grew an oxide or a nitride, it grew no metal, but nothing else either. For 7 precursors, its temperatures of decomposition were a mean 219 K from the published ones (42% of the absolute temperature; +162 K with its sign), or 120 K (23%; +40 K) if their carbon can become graphite, against 85 K for guessing their median. Many of the published ones are only upper bounds, and one is disputed. On the old cases, which are no test of the changes, it grew the metal in 19 of the 24 that did (RPBE in 4, and rev-vdW-DF2 in 2 if every adsorbate crowds every other), and wrongly in 3 of the 11 that didn't. It was off by 78 K (16%; +58 K) in 18 lowest reported temperatures of growth, against 47 K for guessing, and by 267 K (50%; +255 K) in 8 of decomposition, or 126 K (24%; +37 K) with graphite, against 86 K. Temperatures outside 50 to 650 °C count as those ends, and without graphite 9 of the 15 precursors didn't decompose below 650 °C. Most of the processes that grew the metal burn the ligands of Ru, Rh or Ir, and none confirms the model's growth from a chloride, or of a silicide or an aluminide.", "Against the tabulated enthalpies of 26 whole reactions of 12 precursors (halides, carbonyls and RuO₄), for each molecule of precursor, the mean absolute error was 1.57 eV (47% of the mean size) in rev-vdW-DF2, 1.59 (47%) in r²SCAN+rVV10, 1.94 (57%) in optB88-vdW and 1.76 (52%) in RPBE. Every one was too far uphill in every method, so the methods' spread doesn't show this error. VASP repeated three of them in all but RPBE, and was a further 0.05 to 0.36 eV uphill (2% to 13% of the error). In rev-vdW-DF2, 93 differences between them of over 0.3 eV (5.1 on average) were 15% off, and 95% had the right sign. So rev-vdW-DF2 missed our pass mark (0.5 eV and 15%). For 3 that burn two precursors' ligands, the mean absolute error was 5.53 eV (8.9% of the mean size) in rev-vdW-DF2, 4.46 (7.1%) in r²SCAN+rVV10, 5.67 (9.1%) in optB88-vdW and 4.88 (7.8%) in RPBE. So rev-vdW-DF2 missed our pass mark (the same).", "Against 15 barriers of small molecules on Ru, Rh, Ir and NiAl, derived from measurements (three are those of functionals that match molecular beams, one of them RPBE), the mean absolute error was 0.41 eV (46% of the mean size) in rev-vdW-DF2, 0.50 (55%) in r²SCAN+rVV10, 0.35 (39%) in optB88-vdW and 0.16 (18%) in RPBE. On average rev-vdW-DF2 put the 7 from the gas 0.56 eV (77%) too low, the 5 splittings on the surface 0.29 eV (31%) too low and the 3 recombinations 0.28 eV (22%) too high. In rev-vdW-DF2, 29 differences between them of over 0.2 eV (0.87 on average) were 58% off, and 86% had the right sign. So rev-vdW-DF2 missed our pass mark (0.2 eV and 25%, with differences under 50% off and 85% right in sign). RPBE met it. Trends between faces are barely tested. No measured case had a halogen, a precursor or a large ligand, or was on Mo or a silicide.", "Against 9 binding energies of H, O and small molecules on Ru, Rh and Ir, derived from measurements, the mean absolute error was 0.33 eV (29% of the mean size) in rev-vdW-DF2, 0.49 (43%) in r²SCAN+rVV10, 0.33 (29%) in optB88-vdW and 0.29 (25%) in RPBE. In rev-vdW-DF2, all of them were too strong. RPBE's error is mostly that of NH₃ and two alkanes, which it binds too weakly or not at all. In rev-vdW-DF2, 7 differences between them of over 0.2 eV (0.61 on average) were 25% off, and 100% had the right sign. So rev-vdW-DF2 missed our pass mark (0.2 eV and 25%, with differences under 50% off and 85% right in sign). Trends between faces are barely tested. No measured case had a halogen, a precursor or a large ligand, or was on Mo or a compound."], "this_network": {"fragments": 58, "steps": {"with a saddle": 82, "with no saddle on their lowest proposed path": 2, "with an estimated top": 1, "dropped, since a fragment of theirs falls apart by itself": 1}, "layers": 12}, "how_steps_are_given": "Each functional's list is the reaction energy and the barrier (electronic, in eV), and log10 of the rate constant per second at 200, 300 and 400 °C. All are for the bare face, and count from reactants that lie apart, so crowding changes them. A rate is the constant times each reactant's coverage, and a landing's is for one site at its dose's pressure. The bonds and the prefactor are rev-vdW-DF2's, and the prefactor goes with the electronic barrier at 300 °C. The lists of fastest steps rank only scissions, chosen transfers and desorption, and not additions or most other reverse steps, which may be faster.", "cycle": {"simulation": "rev-vdW-DF2's at 275 °C", "outcome": "self-limited growth", "its last cycle's balance for each Ir atom, to two figures, without traces but with side reactions, which an endless supply of gas can make huge": "Ir(hfac)(CO)2(g) + 3.8 H2(g) → Ir(s) + 1.6 CF3CHO(g) + 2.4 CO(g) + 1.4 CH4(g) + 1.3 HF(g)", "route": "One closed route along that cycle's net flows, for one unit of Ir. Others run beside it, so its net reaction needn't be the balance.", "net": {"reaction": "Ir(hfac)(CO)2(g) + 5/2 H2(g) → Ir(s) + 2 CF3CHO(g) + 2 CO(g) + CH4(g)", "electronic energy, and free energy at 200, 300 and 400 °C with each gas at 1 bar, in eV": {"rev-vdW-DF2": [0.93, -0.5, -0.83, -1.15], "r²SCAN+rVV10": [0.97, -0.47, -0.8, -1.12], "optB88-vdW": [1.0, -0.43, -0.76, -1.08], "RPBE": [0.49, -0.94, -1.27, -1.59]}, "agreement": "The functionals agree on the sign at 300 °C, where they differ by up to 0.51 eV, or 56% of its mean size.", "by_other_methods": {"about": "Enthalpy at 298 K, partly from measurement. The gases and the solid's free atoms are in each method, in Gaussians, with rev-vdW-DF2's vibrations. The atoms condense by their elements' measured enthalpies of sublimation (CRC Handbook, 2000), and a compound forms from its elements in rev-vdW-DF2. It has no spin–orbit coupling, whose lowering of a heavy atom would put deposition further downhill. No rate or simulation uses it. Against the tabulated enthalpies of 12 reductions of gaseous halides and oxides by H₂, the mean absolute error was 0.46 eV (20% of the mean size) in ωB97M-V, 0.55 (23%) in ωB97M(2) and 0.35 (15%) in CCSD(T). So ωB97M-V missed our pass mark (0.5 eV and 15%). On the 26 reactions by which the slabs' methods were checked, the mean absolute error was 0.72 eV (21% of the mean size) in ωB97M-V, 0.85 (25%) in ωB97M(2) and 0.32 (9.4%) in CCSD(T). On the 3 that burn ligands, the mean absolute error was 1.68 eV (2.7% of the mean size) in ωB97M-V, 1.68 (2.7%) in ωB97M(2) and 0.32 (2.1%) in CCSD(T) (on the 1 that gave a value). No scored case had Rh or Ir.", "enthalpy_at_25_°C_eV": {"CCSD(T)": 0.51, "ωB97M-V": 0.21, "ωB97M(2)": 0.95}}}, "doses": [{"dose": "Ir(hfac)(CO)2", "sum": "Ir(hfac)(CO)2(g) → Ir(s) + CC(CF3)O* + CF3CHO(g) + 2 CO(g)", "steps": [{"step": "Ir(hfac)(CO)2(g) → Ir(hfac)(CO)2*", "rev-vdW-DF2": [-4.2, 0.0, 3.6, 3.5, 3.5], "r²SCAN+rVV10": [-5.01, 0.0, 3.6, 3.5, 3.5], "optB88-vdW": [-4.12, 0.0, 3.6, 3.5, 3.5], "RPBE": [-1.64, 0.0, 3.6, 3.5, 3.5]}, {"step": "Ir(hfac)(CO)2* → Ir(CO)2* + hfac*", "rev-vdW-DF2": [-0.79, 0.31, 9.7, 10.3, 10.8], "r²SCAN+rVV10": [-0.79, 0.34, 9.4, 10.0, 10.5], "optB88-vdW": [-0.74, 0.26, 10.2, 10.8, 11.1], "RPBE": [-1.18, 0.08, 12.2, 12.4, 12.5], "bonds_at_the_saddle": "Ir–O 3.08 Å", "log10_prefactor": 13.0}, {"step": "hfac* → CHC(CF3)O* + CF3CO*", "rev-vdW-DF2": [-0.48, 0.61, 7.0, 8.1, 8.9], "r²SCAN+rVV10": [-0.49, 0.65, 6.6, 7.7, 8.6], "optB88-vdW": [-0.47, 0.59, 7.2, 8.3, 9.0], "RPBE": [-0.75, 0.59, 7.1, 8.2, 9.0], "bonds_at_the_saddle": "C–C 2.08 Å", "log10_prefactor": 13.4}, {"step": "CHC(CF3)O* → CF3CO* + CH*", "rev-vdW-DF2": [-0.52, 0.89, 4.3, 5.9, 7.0], "r²SCAN+rVV10": [-0.63, 0.89, 4.3, 5.8, 6.9], "optB88-vdW": [-0.47, 0.96, 3.5, 5.2, 6.4], "RPBE": [-0.51, 1.02, 2.9, 4.7, 5.9], "bonds_at_the_saddle": "C–C 1.81 Å", "log10_prefactor": 13.7}, {"step": "Ir(CO)2* → Ir(CO)* + CO*", "rev-vdW-DF2": [-0.34, 0.08, 12.1, 12.2, 12.3], "r²SCAN+rVV10": [-0.41, 0.05, 12.3, 12.4, 12.5], "optB88-vdW": [-0.35, 0.06, 12.2, 12.3, 12.4], "RPBE": [-0.48, 0.05, 12.4, 12.5, 12.5], "bonds_at_the_saddle": "Ir–C 2.37 Å", "log10_prefactor": 12.9}, {"step": "Ir(CO)* → Ir* + CO*", "rev-vdW-DF2": [-0.03, 0.45, 8.0, 8.8, 9.3], "r²SCAN+rVV10": [-0.07, 0.46, 7.9, 8.7, 9.3], "optB88-vdW": [-0.03, 0.46, 7.8, 8.6, 9.2], "RPBE": [-0.01, 0.52, 7.1, 8.1, 8.8], "bonds_at_the_saddle": "Ir–C 2.41 Å", "log10_prefactor": 12.7}, {"step": "CO* → CO(g)", "times": "2", "rev-vdW-DF2": [2.45, 2.45, -9.7, -5.3, -2.3], "r²SCAN+rVV10": [2.71, 2.71, -12.5, -7.6, -4.2], "optB88-vdW": [2.4, 2.4, -9.1, -4.8, -1.9], "RPBE": [2.14, 2.14, -6.4, -2.6, 0.1], "log10_prefactor": 16.2}, {"step": "CH* → C* + H*", "rev-vdW-DF2": [0.05, 0.94, 4.4, 6.0, 7.1], "r²SCAN+rVV10": [-0.08, 0.89, 4.9, 6.4, 7.4], "optB88-vdW": [0.09, 0.99, 3.9, 5.5, 6.7], "RPBE": [0.12, 0.99, 3.9, 5.5, 6.7], "bonds_at_the_saddle": "C–H 1.51 Å", "log10_prefactor": 14.2}, {"step": "CF3CO* + C* → CC(CF3)O*", "rev-vdW-DF2": [0.24, 1.22, 0.0, 2.2, 3.8], "r²SCAN+rVV10": [0.3, 1.29, -0.8, 1.6, 3.2], "optB88-vdW": [0.3, 1.25, -0.3, 1.9, 3.6], "RPBE": [0.61, 1.48, -2.7, 0.0, 1.9], "bonds_at_the_saddle": "C–C 2.24 Å", "log10_prefactor": 12.9}, {"step": "CF3CO* + H* → CF3CHO*", "rev-vdW-DF2": [0.56, 0.82, 4.2, 5.7, 6.8], "r²SCAN+rVV10": [0.65, 0.85, 3.8, 5.4, 6.5], "optB88-vdW": [0.49, 0.82, 4.1, 5.6, 6.7], "RPBE": [0.64, 0.9, 3.2, 4.9, 6.1], "bonds_at_the_saddle": "C–H 1.44 Å", "log10_prefactor": 12.9}, {"step": "CF3CHO* → CF3CHO(g)", "rev-vdW-DF2": [1.89, 1.89, -1.5, 1.9, 4.2], "r²SCAN+rVV10": [2.22, 2.22, -5.0, -1.0, 1.7], "optB88-vdW": [1.92, 1.92, -1.7, 1.7, 4.0], "RPBE": [1.03, 1.03, 7.7, 9.5, 10.7], "log10_prefactor": 18.5}, {"step": "Ir* → Ir(s)", "reaction_energy_eV": {"rev-vdW-DF2": -0.52, "r²SCAN+rVV10": -0.51, "optB88-vdW": -0.49, "RPBE": -0.47}}]}, {"dose": "H2", "sum": "CC(CF3)O* + 5/2 H2(g) → CF3CHO(g) + CH4(g)", "steps": [{"step": "CC(CF3)O* → CF3CO* + C*", "rev-vdW-DF2": [-0.24, 0.98, 3.0, 4.8, 6.0], "r²SCAN+rVV10": [-0.3, 1.0, 2.8, 4.6, 5.9], "optB88-vdW": [-0.3, 0.95, 3.3, 5.0, 6.2], "RPBE": [-0.61, 0.87, 4.1, 5.7, 6.8], "bonds_at_the_saddle": "C–C 2.24 Å", "log10_prefactor": 13.3}, {"step": "H2(g) → H2*", "times": "5/2", "rev-vdW-DF2": [-0.06, 0.0, 5.8, 5.7, 5.7], "r²SCAN+rVV10": [-0.07, 0.0, 5.8, 5.7, 5.7], "optB88-vdW": [-0.07, 0.0, 5.8, 5.7, 5.7], "RPBE": [0.02, 0.02, 5.8, 5.7, 5.7]}, {"step": "H2* → 2 H*, with no saddle by assumption", "times": "5/2", "note": "Many starts of H2* fell apart as they relaxed on the learned potential PET-MAD, so the simulation lets it split and rejoin with no saddle, beside any path that has one. DFT didn't test that.", "reaction_energy_eV": {"rev-vdW-DF2": -1.48, "r²SCAN+rVV10": -1.76, "optB88-vdW": -1.35, "RPBE": -1.31}}, {"step": "CF3CO* + H* → CF3CHO*", "values": "as above"}, {"step": "CF3CHO* → CF3CHO(g)", "values": "as above"}, {"step": "C* + H* → CH*", "rev-vdW-DF2": [-0.05, 0.89, 3.9, 5.6, 6.7], "r²SCAN+rVV10": [0.08, 0.97, 3.1, 4.9, 6.1], "optB88-vdW": [-0.09, 0.9, 3.8, 5.5, 6.7], "RPBE": [-0.12, 0.87, 4.1, 5.7, 6.9], "bonds_at_the_saddle": "C–H 1.51 Å", "log10_prefactor": 13.4}, {"step": "CH* + H* → CH2*", "rev-vdW-DF2": [0.4, 0.89, 3.4, 5.1, 6.3], "r²SCAN+rVV10": [0.51, 0.98, 2.4, 4.3, 5.6], "optB88-vdW": [0.3, 0.86, 3.6, 5.3, 6.5], "RPBE": [0.27, 0.84, 3.9, 5.5, 6.7], "bonds_at_the_saddle": "C–H 1.22 Å", "log10_prefactor": 12.9}, {"step": "CH2* + H* → CH3*", "rev-vdW-DF2": [0.44, 0.6, 6.7, 7.8, 8.7], "r²SCAN+rVV10": [0.48, 0.63, 6.3, 7.6, 8.4], "optB88-vdW": [0.43, 0.6, 6.6, 7.8, 8.6], "RPBE": [0.4, 0.57, 6.9, 8.1, 8.8], "bonds_at_the_saddle": "C–H 1.57 Å", "log10_prefactor": 13.1}, {"step": "CH3* + H* → CH4*", "rev-vdW-DF2": [0.8, 1.03, 2.4, 4.4, 5.9], "r²SCAN+rVV10": [0.94, 1.16, 1.0, 3.3, 4.9], "optB88-vdW": [0.68, 0.98, 2.9, 4.8, 6.2], "RPBE": [0.62, 0.93, 3.4, 5.3, 6.6], "bonds_at_the_saddle": "C–H 1.43 Å", "log10_prefactor": 13.5}, {"step": "CH4* → CH4(g)", "rev-vdW-DF2": [0.22, 0.22, 11.6, 11.9, 12.0], "r²SCAN+rVV10": [0.36, 0.36, 10.1, 10.6, 11.0], "optB88-vdW": [0.22, 0.22, 11.6, 11.9, 12.0], "RPBE": [-0.17, 0.0, 13.0, 13.1, 13.1], "log10_prefactor": 13.8}]}]}, "competing_reactions": {"fastest_steps_of_each_reactant_and_ligand": {"Ir(hfac)(CO)2*": [{"step": "Ir(hfac)(CO)2* → Ir(hfac)(CO)* + CO*", "rev-vdW-DF2": [-0.77, 0.02, 12.7, 12.8, 12.8], "r²SCAN+rVV10": [-0.87, 0.01, 12.8, 12.8, 12.8], "optB88-vdW": [-0.74, 0.01, 12.8, 12.8, 12.8], "RPBE": [-0.8, 0.0, 12.9, 12.9, 12.9], "bonds_at_the_saddle": "Ir–C 2.30 Å", "log10_prefactor": 12.9}, {"step": "Ir(hfac)(CO)2* → Ir(CO)2* + hfac*", "values": "as above"}, {"step": "Ir(hfac)(CO)2* + H* → Ir(CO)2* + Hhfac*", "note": "Its top isn't a converged saddle, but is held where a learned potential's was.", "rev-vdW-DF2": [-0.38, 1.29, -0.1, 2.3, 3.9], "r²SCAN+rVV10": [-0.37, 1.4, -1.4, 1.2, 3.1], "optB88-vdW": [-0.34, 1.28, -0.1, 2.3, 4.0], "RPBE": [-0.63, 1.22, 0.6, 2.9, 4.5], "log10_prefactor": 13.6}, {"step": "Ir(hfac)(CO)2* → Ir(hfac)(CO)2(g)", "rev-vdW-DF2": [4.2, 4.2, -26.5, -18.7, -13.3], "r²SCAN+rVV10": [5.01, 5.01, -35.1, -25.8, -19.3], "optB88-vdW": [4.12, 4.12, -25.7, -18.0, -12.7], "RPBE": [1.64, 1.64, 0.7, 3.8, 5.9], "log10_prefactor": 18.2}], "H2*": [{"step": "H2* → H2(g)", "rev-vdW-DF2": [0.06, 0.06, 11.6, 11.6, 11.5], "r²SCAN+rVV10": [0.07, 0.07, 11.5, 11.5, 11.4], "optB88-vdW": [0.07, 0.07, 11.4, 11.4, 11.4], "RPBE": [-0.02, 0.0, 12.4, 12.2, 12.1], "log10_prefactor": 12.1}, {"step": "H2* → 2 H*", "rev-vdW-DF2": [-1.48, 0.1, 10.3, 10.5, 10.6], "r²SCAN+rVV10": [-1.76, 0.04, 11.0, 11.0, 11.1], "optB88-vdW": [-1.35, 0.12, 10.1, 10.3, 10.5], "RPBE": [-1.31, 0.23, 9.0, 9.4, 9.6], "bonds_at_the_saddle": "H–H 0.77 Å", "log10_prefactor": 11.4}], "CO*": [{"step": "CO* → CO(g)", "values": "as above"}, {"step": "CO* → C* + O*", "rev-vdW-DF2": [0.77, 2.07, -9.9, -6.1, -3.5], "r²SCAN+rVV10": [0.7, 2.1, -10.2, -6.4, -3.7], "optB88-vdW": [0.83, 2.17, -11.0, -7.0, -4.3], "RPBE": [1.08, 2.54, -14.8, -10.2, -7.0], "bonds_at_the_saddle": "C–O 1.97 Å", "log10_prefactor": 12.1}], "hfac*": [{"step": "hfac* → CHC(CF3)O* + CF3CO*", "values": "as above"}, {"step": "hfac* → CF3C(O)CC(CF3)O* + H*", "rev-vdW-DF2": [-0.26, 0.77, 5.7, 7.0, 7.9], "r²SCAN+rVV10": [-0.3, 0.81, 5.4, 6.7, 7.7], "optB88-vdW": [-0.25, 0.8, 5.5, 6.8, 7.7], "RPBE": [-0.39, 0.68, 6.7, 7.8, 8.6], "bonds_at_the_saddle": "C–H 1.44 Å", "log10_prefactor": 13.8}]}, "the_precursor_alone": {"about": "One dose and purge of the precursor on the clean face at 400 °C, in rev-vdW-DF2's simulation.", "gases_given_off_less_taken_up_per_nm2": {"CO(g)": 12, "Ir(hfac)(CO)2(g)": -4.1, "CF3CHO(g)": 3.6, "HF(g)": 0.49, "CF2CO(g)": 0.21}, "left_on_each_nm2": {"CF*": 4.2, "CF2*": 4.2, "F*": 0.17}, "one_of_its_routes": "Ir(hfac)(CO)2(g) → Ir(s) + CF3CHO(g) + 3 CO(g) + CF2* + CF*", "steps": [{"step": "Ir(hfac)(CO)2(g) → Ir(hfac)(CO)2*", "values": "as above"}, {"step": "Ir(hfac)(CO)2* → Ir(hfac)(CO)* + CO*", "values": "as above"}, {"step": "Ir(hfac)(CO)* → Ir(CO)* + hfac*", "note": "Its lowest proposed path had no saddle. Any further barrier is the height of a pose on that path over the lowest one.", "rev-vdW-DF2": [-0.36, 0.26, 11.0, 11.6, 12.0], "r²SCAN+rVV10": [-0.33, 0.28, 10.8, 11.4, 11.9], "optB88-vdW": [-0.35, 0.17, 11.9, 12.4, 12.7], "RPBE": [-0.86, 0.0, 13.0, 13.1, 13.1], "log10_prefactor": 13.9}, {"step": "hfac* → CHC(CF3)O* + CF3CO*", "values": "as above"}, {"step": "CHC(CF3)O* → CF3CO* + CH*", "values": "as above"}, {"step": "CF3CO* → CF2CO* + F*", "rev-vdW-DF2": [-0.2, 1.14, 1.5, 3.5, 5.0], "r²SCAN+rVV10": [-0.41, 1.23, 0.5, 2.8, 4.3], "optB88-vdW": [-0.12, 1.12, 1.7, 3.7, 5.2], "RPBE": [0.47, 1.28, 0.0, 2.3, 3.9], "bonds_at_the_saddle": "C–F 2.07 Å", "log10_prefactor": 13.6}, {"step": "CF2CO* → CF2* + CO*", "rev-vdW-DF2": [-1.67, 0.18, 13.0, 13.1, 13.1], "r²SCAN+rVV10": [-1.66, 0.35, 11.3, 11.9, 12.4], "optB88-vdW": [-1.76, 0.07, 13.0, 13.1, 13.1], "RPBE": [-2.33, 0.0, 13.0, 13.1, 13.1], "bonds_at_the_saddle": "C–C 1.80 Å", "log10_prefactor": 14.6}, {"step": "Ir(CO)* → Ir* + CO*", "values": "as above"}, {"step": "CO* → CO(g)", "times": "3", "values": "as above"}, {"step": "CH* → C* + H*", "values": "as above"}, {"step": "CF3CO* + H* → CF3CHO*", "values": "as above"}, {"step": "CF3CHO* → CF3CHO(g)", "values": "as above"}, {"step": "C* + F* → CF*", "rev-vdW-DF2": [0.16, 1.2, 0.4, 2.6, 4.1], "r²SCAN+rVV10": [0.34, 1.38, -1.5, 1.0, 2.8], "optB88-vdW": [0.21, 1.28, -0.4, 1.9, 3.6], "RPBE": [0.08, 1.3, -0.7, 1.7, 3.4], "bonds_at_the_saddle": "C–F 1.88 Å", "log10_prefactor": 13.1}, {"step": "Ir* → Ir(s)", "values": "as above"}]}, "by_thermodynamics": {"about": "Each reactant's most favourable overall reaction by itself or with the film, whatever its rate, among the calculated solids and this network's gases, by rev-vdW-DF2's free energy at 300 °C.", "Ir(hfac)(CO)2": {"reaction": "Ir(hfac)(CO)2(g) → 5/6 IrF6(s) + 1/6 Ir(s) + 5 C(s) + 2 CO2(g) + HF(g)", "electronic energy, and free energy at 200, 300 and 400 °C with each gas at 1 bar, in eV": {"rev-vdW-DF2": [-0.59, -1.8, -2.03, -2.26], "r²SCAN+rVV10": [-0.62, -1.82, -2.05, -2.28], "optB88-vdW": [-0.9, -2.1, -2.33, -2.56], "RPBE": [0.02, -1.19, -1.42, -1.65]}, "agreement": "The functionals agree on the sign at 300 °C, where they differ by up to 0.91 eV, or 46% of its mean size."}, "H2": "none"}, "decomposition_in_the_gas": {"method": "Single points in Gaussian bases in our DFT code, on PBE0-D3(BJ) structures, for the single steps that a search with the learned potential OrbMol-v2 found likeliest. Saddles have transition-state theory's rates, and bonds that break without one a ceiling, from rejoining at every collision. The rates are for 10 Pa of the vapour in 100 Pa of N2, and are forward ones alone, so less is lost where the products rejoin. Surfaces, chains and routes of several steps aren't counted, and can be far faster. Against 5 measured rates of silanes' and aluminium alkyls' eliminations at high pressure, the rates were off by a mean factor of 18.1 in ωB97M-V, 19.8 in PBE0-D3(BJ) and 86.0 in r²SCAN-D4. As free-energy barriers, in ωB97M-V, 8 differences between them of over 0.2 eV (0.68 on average) were 29% off, and 100% had the right sign. So ωB97M-V missed our pass mark (tenfold, with differences under 50% off and 85% right in sign). No transition metal's rate was checked, nor the slowing at low pressure. These rates aren't in the simulation.", "Ir(hfac)(CO)2": {"fastest_at_400_°C": "Ir(hfac)(CO)2 → Ir(hfac)(CO) + CO", "log10 of a ceiling on the calculated channels' forward rate per second at 200, 300 and 400 °C": {"ωB97M-V": [-11.9, -6.6, -2.9], "PBE0-D3(BJ)": [-14.6, -9.0, -4.9], "r²SCAN-D4": [-12.3, -7.7, -4.5], "ωB97M(2)": [-13.8, -8.2, -4.3], "CCSD(T)": [-13.0, -7.5, -3.6]}}, "H2": {"fastest_at_400_°C": "H2 → 2 H", "log10 of a ceiling on the calculated channels' forward rate per second at 200, 300 and 400 °C": {"ωB97M-V": [-39.8, -31.6, -25.8], "PBE0-D3(BJ)": [-38.0, -30.1, -24.5], "r²SCAN-D4": [-39.4, -31.3, -25.6], "ωB97M(2)": [-39.8, -31.6, -25.8], "CCSD(T)": [-40.2, -31.9, -26.1]}}}}, "simulated_growth": {"about": "Simulated every 25 °C. Growth is the metal's atoms a nm² in the last cycle, and counts from 0.15. It's unlimited, as in chemical vapour deposition, if it's over 30 or if a dose of the precursor by itself still deposits over a quarter as much after 200 to 1,900 s of it, on the shared steps, which lack any traps or routes that this cycle's add. That deposit may then still be changing, by tenfold or more. What one reactant deposits otherwise is named at about that share, and etching is a net loss of the metal. Such rates assume an endless supply of gas. Self-limited growth needn't be saturated, since the cycle may clear the residues that stop a reactant by itself. A window is where growth is self-limited, the metal's share of the deposit is within 9 at.% of the film's, the precursor doesn't go on depositing with its residues, and no foreign solid is named. One is named only if it's favoured at the end of every dose (in unlimited growth, of the precursor's), among the elements and the incomplete set of compounds, nearly all binary, that were calculated. The face also has to hold over one atom a nm² of each of its foreign elements, even if only in whole ligands, so a solid may be favoured within a window too. Of several, the one that gains most for each of its atoms is named, though another may be more stable. Where the cycles swing, and no solid passes that test in all of them, one that passes it in over half of them is named. All four functionals put every checked deposition from a halide, a carbonyl or RuO4 too far uphill, by about half of its enthalpy's mean size, so a lack of growth, or etching, may be false even where they agree.", "doubt": "In the model all sites are alike, and each fragment and top has the best place that was found, so on this face every site can act as the step's edge, and the terraces have no paths of their own. As the precursor lands, a ligand already lets go of much of its hold on the metal, so its binding includes that, and its first barriers aren't those of the whole molecule. Whether a search finds such a form is partly chance, and can make similar precursors' binding differ by over 2 eV. The precursor's carbon has no sink in the model's main runs, so any that stays shuts the face, and limits the growth by assumption. A lack of deposition by the precursor alone, or a window's upper end, is therefore no sign that it's stable. In the other limit, if its carbon can also become graphite with no barrier, which may be too easy, the precursor alone still stops up to 650 °C in rev-vdW-DF2. Other residues, or fragments that don't reach bare C, can still shut the face, so that is no sign of stability either. At 175 to 200 °C in rev-vdW-DF2; 150 °C in r²SCAN+rVV10; 175 to 225 °C in optB88-vdW; 125 °C in RPBE the cycles don't settle, but swing, and their mean is given. Such swings need the model's uniform layer, and may not be real.", "rev-vdW-DF2": {"outcomes": {"50 to 125 °C": "no growth of Ir, with solid C favoured", "150 to 650 °C": "self-limited growth"}, "°C": [100, 150, 200, 250, 300, 350, 400], "Ir in a cycle": [0, 1.5, 4.0, 4.3, 4.2, 4.1, 4.1], "Ir from the precursor alone, with no sink for its carbon": [0, 0, 0, 0, 0, 0, 0], "Ir from the precursor alone, if its residues can form solids, and its carbon graphite, with no barrier": [0, 0, 0, 0, 0, 0, 0], "still_changing_in_the_last_cycle": "125 to 150 °C", "earlier_cycles_that_did_grow_where_the_last_doesn't,_if_ten_or_more": {"125 °C": 48}, "where_the_layer_swings_from_cycle_to_cycle_so_that_the_last_ones'_mean_is_given": "175 to 200 °C", "C left in broken ligands by its first dose": [8.4, 11, 11, 11, 12, 10, 8.4], "at_125_°C_where_the_cycles_give_no_growth": {"left_on_each_nm2": {"H*": 5.5, "CC(CF3)O*": 4.0, "CO*": 0.4, "CF*": 0.12}, "most_limiting_step": "None was found within a few cycles, but making CHC(CF3)O* → CF3CO* + CH* ten times faster both ways helps later. Over the last 20 of 200 more cycles the mean growth is 0.16 with that haste, and 0.096 without. No other step was followed so long."}}, "r²SCAN+rVV10": {"outcomes": {"50 to 75 °C": "no growth of Ir", "100 to 150 °C": "no growth of Ir, with solid C favoured", "175 to 650 °C": "self-limited growth"}, "°C": [100, 150, 200, 250, 300, 350, 400], "Ir in a cycle": [0.0057, 0.046, 4.3, 5.0, 5.9, 4.8, 4.3], "Ir from the precursor alone, with no sink for its carbon": [0, 0, 0.023, 0, 0, 0, 0], "Ir from the precursor alone, if its residues can form solids, and its carbon graphite, with no barrier": [0, 0, 0.015, 0, 0, 0, 0], "where_the_layer_swings_from_cycle_to_cycle_so_that_the_last_ones'_mean_is_given": "150 and 225 °C", "C left in broken ligands by its first dose": [8.4, 8.8, 12, 11, 12, 12, 10], "at_150_°C_where_the_cycles_give_no_growth": {"left_on_each_nm2": {"H*": 5.6, "CC(CF3)O*": 3.8, "CHC(CF3)O*": 0.42, "CO*": 0.4}}}, "optB88-vdW": {"outcomes": {"50 to 100 °C": "no growth of Ir, with solid C favoured", "125 °C": "self-limited growth, with solid C favoured", "150 to 175 °C": "self-limited growth", "200 °C": "self-limited growth, with solid C favoured", "225 to 650 °C": "self-limited growth"}, "°C": [100, 150, 200, 250, 300, 350, 400], "Ir in a cycle": [0, 1.7, 1.9, 3.0, 3.2, 3.6, 3.7], "Ir from the precursor alone, with no sink for its carbon": [0, 0, 0, 0, 0, 0, 0], "Ir from the precursor alone, if its residues can form solids, and its carbon graphite, with no barrier": [0, 0, 0, 0, 0, 0, 0], "still_changing_in_the_last_cycle": "125 °C", "where_the_layer_swings_from_cycle_to_cycle_so_that_the_last_ones'_mean_is_given": "150 to 225 °C", "C left in broken ligands by its first dose": [8.4, 12, 11, 10, 10, 8.2, 8.3], "at_100_°C_where_the_cycles_give_no_growth": {"left_on_each_nm2": {"H*": 5.5, "CHC(CF3)O*": 4.7}, "most_limiting_step": "CHC(CF3)O* → CF3CO* + CH*, in the dose and purge of H2. Its barrier on the bare face is 0.96 eV. Made ten times faster both ways, it raises the growth a few cycles later from 3.7e-05 to 0.00017, the most of 10 tried that pile up no residue. Over the last 20 of 200 more cycles the mean growth is 0.00044 with that haste, and 3.5e-05 without."}}, "RPBE": {"outcomes": {"50 to 100 °C": "no growth of Ir, with solid C favoured", "125 °C": "self-limited growth, with solid C favoured", "150 to 650 °C": "self-limited growth"}, "°C": [100, 150, 200, 250, 300, 350, 400], "Ir in a cycle": [0.025, 2.9, 2.7, 3.2, 3.0, 2.8, 2.6], "Ir from the precursor alone, with no sink for its carbon": [0, 0.023, 0, 0, 0, 0, 0], "Ir from the precursor alone, if its residues can form solids, and its carbon graphite, with no barrier": [0, 0.011, 0, 0, 0, 0, 0], "still_changing_in_the_last_cycle": "75 °C", "where_the_layer_swings_from_cycle_to_cycle_so_that_the_last_ones'_mean_is_given": "125 °C", "C left in broken ligands by its first dose": [7.0, 11, 8.8, 10, 8.4, 6.4, 6.4], "at_100_°C_where_the_cycles_give_no_growth": {"left_on_each_nm2": {"H*": 5.4, "CHC(CF3)O*": 4.5, "CO*": 0.13, "CH*": 0.087}, "most_limiting_step": "CO* → CO(g), in the dose and purge of Ir(hfac)(CO)2. Its barrier on the bare face is 2.14 eV. Made ten times faster both ways, it raises the growth a few cycles later from 0.025 to 0.24, the most of 8 tried that pile up no residue. Over the last 20 of 200 more cycles the mean growth is 0.64 with that haste, and 0.025 without."}}, "rev-vdW-DF2, if every adsorbate crowds every other": {"50 to 125 °C": "no growth of Ir, with solid C favoured", "150 to 200 °C": "self-limited growth, with solid C favoured", "225 °C": "self-limited growth", "250 °C": "self-limited growth, with solid C favoured", "275 to 650 °C": "self-limited growth"}}, "one_simulated_cycle": {"about": "Cycle 4 of rev-vdW-DF2's simulation at 275 °C, on each nm². Only the largest amounts are given.", "doses": [{"dose": "Ir(hfac)(CO)2", "gases_given_off_less_taken_up": {"CO(g)": 10, "Ir(hfac)(CO)2(g)": -4.3, "CF3CHO(g)": 4.3, "HF(g)": 0.2}, "left_after_its_purge": {"CC(CF3)O*": 3.6, "CF*": 1.2, "CF3CO*": 0.31}}, {"dose": "H2", "gases_given_off_less_taken_up": {"H2(g)": -16, "CH4(g)": 6.2, "HF(g)": 5.5, "CF3CHO(g)": 2.5}, "left_after_its_purge": {"CO*": 1.5, "H*": 0.15}}]}, "simulated_window_up_to_400_°C": {"rev-vdW-DF2": "150 to 400 °C", "r²SCAN+rVV10": "175 to 400 °C", "optB88-vdW": "150 to 175 and 225 to 400 °C", "RPBE": "150 to 400 °C", "agreement": "All have one, and share 175 and 225 to 400 °C.", "rev-vdW-DF2, if every adsorbate crowds every other": "225 and 275 to 400 °C", "what the precursor's own deposition leaves of each window if its carbon can also become graphite with no barrier": {"rev-vdW-DF2": "150 to 400 °C", "r²SCAN+rVV10": "175 to 400 °C", "optB88-vdW": "150 to 175 and 225 to 400 °C", "RPBE": "150 to 400 °C"}, "caveat": "Within rev-vdW-DF2's window, a long dose of the precursor by itself favours solid C. It might go on decomposing on that solid, which the model can't show, so a real window may end far lower.", "solids_within_a_cycle": "At 275 °C rev-vdW-DF2 favours solid C after Ir(hfac)(CO)2, by 0.75 eV an atom. The model keeps such atoms on top, for another dose to remove, so a real film may be less pure, or that solid.", "self-limited growth, without the window's other conditions": {"rev-vdW-DF2": "150 to 400 °C", "r²SCAN+rVV10": "175 to 400 °C", "optB88-vdW": "125 to 400 °C", "RPBE": "125 to 400 °C"}}}